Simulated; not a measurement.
{"formula": "Hf2RhAu", "space_group": "P4/mmm", "property": "orbital make-up of the electronic states", "method": {"name": "r²SCAN, with Löwdin's projections of the states", "program": "our DFT code", "known_error": "In our tests on 61 crystals, our DFT code and VASP agreed within 0.05 eV on a centre and 1 point on a share nine times in ten, but another choice of orbitals often changes a share by 10 to 60% of itself, and typically moves a centre by 0.1 eV, or by 0.3 for an early metal's d and 0.7 for a metal's p."}, "notes": ["Our DFT code projects the states on free atoms' orbitals, made orthogonal by Löwdin's method, and our own script averages over energy, so counts and shares are approximate.", "A shell's centre is the mean energy of the middle 80% of its filled states, over all its element's atoms, and its marks are the means around their 10% and 90% points. Its count includes its share of the bonds, so a formally empty shell has one too.", "Energies are from the Fermi level, and states are counted down to −12 eV, or −17 for Hf 5d. A shell may have gaps between its marks, so its centre is a mean and needn't be a level. Weight in a distant band can pull a mark far out, and the centre too.", "Densities of states are of both spins, and are converged to about 5%, except beside narrow peaks and in dips. Those at the Fermi level are averaged over about 0.1 eV, so beside a steep edge they take in its tail.", "The rest of the states lies in shells that aren't named, such as most elements' outer s, or in no orbital, as between the atoms. Most metals' empty p shells aren't projected on, so their neighbours' counts and shares take in part of that weight.", "These states are calculated without spin–orbit coupling, which would split Au 5d and Hf 5d."], "values": {"filled_shells": {"Hf 5d": {"electrons_per_atom": 3.0, "centre_eV": -2.89, "lower_mark_eV": -5.9, "upper_mark_eV": -0.3}, "Rh 4d": {"electrons_per_atom": 8.3, "centre_eV": -3.39, "lower_mark_eV": -4.7, "upper_mark_eV": -1.7}, "Au 5d": {"electrons_per_atom": 9.5, "centre_eV": -5.49, "lower_mark_eV": -6.4, "upper_mark_eV": -3.8}}, "states_at_the_fermi_level_per_eV_per_atom": 0.77, "mean_states_per_eV_per_atom_in_ranges_from_the_fermi_level": {"−1.5 to 0 eV": 0.59, "−0.3 to 0 eV": 0.83, "0 to 0.3 eV": 0.84, "0 to 1.5 eV": 0.95}, "shares_at_the_fermi_level_percent": {"Hf 5d": 63, "Rh 4d": 19, "Au 5d": 4, "the rest": 14}, "states_at_the_fermi_level_per_eV_per_atom_of_its_element": {"Hf 5d": 0.97, "Rh 4d": 0.58, "Au 5d": 0.13}}, "structure": {"cell": {"a": 3.22, "c": 7.061}, "sites": [["Hf", "2g", 0, 0, 0.2339], ["Rh", "1c", 0.5, 0.5, 0], ["Au", "1d", 0.5, 0.5, 0.5]], "relaxed_in": "r²SCAN", "starting_structure": "a calculated one from the Alexandria database"}, "ground_state": {"method": "r²SCAN", "program": "our DFT code", "energy_above_hull_meV_per_atom": 120, "magnetic_order": "none"}, "notes_on_the_results": {"notes": ["Within 1.5 eV of the Fermi level the density of states, per eV and atom and averaged over about 0.1 eV, is highest (1.17) at +0.60 eV. Within 1.5 eV of the Fermi level it is lowest (0.30) at the lower end of that range.", "The remaining notes are on the crystal's structure and ground state.", "The crystal lies 120 meV per atom above another structure of this formula, one built by analogy with a form of Hf₂RhPd, in space group C2/m."]}, "run_times": {"this_property": ["Our DFT code, r²SCAN single point with density of states (4 atoms, 605 k-points, 4,000-point k-mesh for the density of states): 36 s on 4 vCPUs (Intel Xeon)."]}}